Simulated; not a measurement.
{"formula": "La5Ru3Zn2", "space_group": "I2_13", "property": "optical response and colour of a metal", "method": {"name": "r²SCAN", "program": "dft", "known_error": "In our tests on 21 metals, its reflectance near 633 nm missed the measured one by 4 percentage points in the median, but by 19 to 28 in copper, TiN and AuAl₂, and in an earlier test by 38 in VN."}, "notes": ["The spectrum is that of independent particles, without local fields or spin–orbit coupling. The free electrons' damping isn't calculated, but taken as 0.1 eV. The transitions between bands are smeared by 0.1 eV, and their lifetimes, which would smooth peaks and dips, are left out.", "A reflectance is a flat surface's at normal incidence, and the colour is that of its mirror reflection in daylight. They and ε are means over polarisations. The film is free-standing and has that mean ε, and the sunlight is AM1.5G. The sphere is far smaller than the wavelength, and a value for a range is a mean over photon energy.", "r²SCAN misplaces the f levels of La, so the transitions from or to them are unreliable.", "The lowest plasmon is taken as the first energy at which ε₁ rises through zero with an ε₂ under 2, or under 5 if that zero is sharp. The strongest peak of energy loss can lie far higher. Over 8 eV ε₁ often grazes zero, so the plasmon can be many eV wide, and another zero could have counted. Its energy hasn't been tested against measurement."], "values": {"unscreened_plasma_energy_of_free_electrons_eV": 1.49, "lowest_plasmon_eV": 11.48, "interband_onset_eV": null, "reflectance_percent": {"450 nm": 58, "550 nm": 58, "633 nm": 56, "650 nm": 57}, "permittivity_at_633_nm": {"ε1": 3.1, "ε2": 26}, "interband_ε2": {"0.5 eV": 60, "0.75 eV": 40, "1 eV": 34, "1.25 eV": 31, "1.5 eV": 34, "2 eV": 26, "3 eV": 18, "5 eV": 7.5}, "colour_CIELAB": {"L*": 80, "a*": -1, "b*": 0, "C*": 1}, "sunlight_absorbed_by_an_opaque_piece_percent": 42, "daylight_through_a_10_nm_film_percent": 17, "absorption_of_a_small_sphere_in_water_um2_per_um3": {"400 to 700 nm": 12, "700 to 1350 nm": 3.7}, "mean_interband_ε2_from_800_to_2500_nm": 37}, "structure": {"cell": {"a": 9.857}, "sites": [["La", "8a", 0.1091, 0.1091, 0.1091], ["La", "12b", 0.4398, 0, 0.25], ["Ru", "12b", 0.8743, 0, 0.25], ["Zn", "8a", 0.2922, 0.2922, 0.2922]], "relaxed_in": "r²SCAN", "starting_structure": "a guess, made by putting other elements into another crystal's structure, and relaxing or resizing it with learned potentials"}, "ground_state": {"method": "r²SCAN", "program": "dft", "energy_above_hull_meV_per_atom": 0, "magnetic_order": "none"}, "notes_on_the_results": {"notes": ["With the transitions between bands, the lowest plasmon lies at 11.48 eV, where the mean ε₁ rises through zero and ε₂, with the free electrons' part, is 0.80.", "The mean ε₂ of the transitions between bands is already over 1 at 0.3 eV, the lowest energy that is looked at, so no onset is given. A clear window, in which it stays under 1 just above the plasmon, is looked for only where the plasmon lies under 5 eV.", "The absorption of a small sphere of it in water has no strong, clear peak between 0.5 and 5 eV, but rises to 69 μm² per μm³ by 5 eV. The sphere's plasmon needs ε₁ near −3.5 and a small ε₂."]}, "run_times": {"this_property": ["r²SCAN single point with independent-particle optics (20 atoms, 5×5×5 k-mesh, 412 bands, k·p interpolation between the k-points): 4.9 min on 4 vCPUs (Intel Xeon)."]}}